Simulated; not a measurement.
{"series": "A molecule breaks one of a surface atom's bonds (the etchant: HCl; the proton's relay: H₂O; the atom's end groups: Cl; the atom's bonds to the solid: 3; the kind of bond: one to the solid)", "what_changes": "the surface and its site, and where an atom has unlike bonds the one that breaks", "about": "These values are gathered from the members' own records, and the series may have further members that aren't given here. A pair of members is compared in the methods that have both. The methods disagree on it if two put it in opposite orders, each by more than any stated margin, and it's otherwise too close to tell if one is within that margin. Signs are counted likewise. A percentage is null where the mean size is within the margin. Agreement between methods doesn't show that they're right.", "quantities": [{"quantity": "the barrier from the lowest earlier minimum on the surface to the saddle, in eV", "methods_and_checks": ["Plane-wave PAW DFT on slabs in VASP 6.6.1, with no zero-point terms. A learned potential proposed the structures, r²SCAN+rVV10 converged them, and any other method is a single point on those. Where 17 saddles from the same search were set against experiments, mostly for small molecules on silicon and metals, r²SCAN+rVV10's energy from the gas was off by 0.38 eV on average (70% of their mean size), and too low in 16. Against seven measured activation energies of eliminations from silanes, halodisilanes and germanes in the gas, r²SCAN+rVV10 with zero-point terms was off by 0.18 eV on average (8%), and missed our mark on the changes between like reactions (0.28 eV off, or about 100% of their mean size). On those molecules ωB97M-V (7%) and CCSD(T) (5%) met our marks. The highest step of one atom's removal didn't predict the measured activation energies of eight whole etches of Si and SiO₂, and missed our mark. Three of those, all by halogens or their atoms, had a stage for which no path to a stable product was found, and the other five were off by 0.8 eV on average (about 80%). These checks, and any counts of repeated searches, are from calculations in our DFT code, another code. The quickest 26 of 28 steps that were searched afresh in both codes had the same sort of outcome, though in one a search found only a part of the path. Their r²SCAN+rVV10 barriers and other energies differed by a mean 0.018 eV (under 2%), and by at most 0.05 eV but for two reaction energies (0.13 and 0.28 eV), whose searches probably found different products. The other 2 weren't compared. RPBE has no dispersion term, so can put a state that dispersion binds, as it does a large adsorbed molecule, far too high. The methods' agreement is therefore also counted without it. A value “on a cluster” is a hybrid's on the slab, corrected to the named method on a cluster that is cut from it, and so isn't independent of that hybrid's."], "members": [{"member": "amorphous SiO₂ with 4.1 OH per nm²; site 1; (*O)₃SiCl; bond to *O (a back bond)", "note": "Its own record lists a doubt.", "r²SCAN+rVV10": 1.14, "CCSD(T) on a cluster": 1.3, "HSE06-D3(BJ)": 1.17, "rev-vdW-DF2": 1.03, "RPBE": 1.35, "ωB97M-V on a cluster": 1.19}, {"member": "α-cristobalite SiO₂(101) with 4.9 Cl per nm²; site 1; (*O)₃SiCl; bond to *O (a back bond)", "r²SCAN+rVV10": 1.54, "CCSD(T) on a cluster": 1.7, "HSE06-D3(BJ)": 1.56, "rev-vdW-DF2": 1.52, "RPBE": 2.1, "ωB97M-V on a cluster": 1.58}, {"member": "α-cristobalite SiO₂(101) with 4.9 single silanols per nm²; site 1; (*O)₃SiCl; bond to *O (a back bond)", "note": "Its own record lists a doubt. In its adsorbed complex a proton is shared or has passed to a base.", "r²SCAN+rVV10": 2.23, "CCSD(T) on a cluster": 2.31, "HSE06-D3(BJ)": 2.25, "rev-vdW-DF2": 2.17, "RPBE": 2.4, "ωB97M-V on a cluster": 2.28}, {"member": "β-Si₃N₄(0001) with 6.0 Cl and 6.0 NH per nm²; site 1; (*N)₂(*NH)SiCl; bond to *N (a back bond)", "note": "The path rises with no saddle."}, {"member": "β-Si₃N₄(0001) with 6.0 Cl and 6.0 NH per nm²; site 1; (*N)₂(*NH)SiCl; bond to *NH (a back bond)", "note": "Its own record lists a doubt. The bond may stay as a dative one, so this is an addition across it.", "r²SCAN+rVV10": 2.02, "CCSD(T) on a cluster": 2.2, "HSE06-D3(BJ)": 2.12, "rev-vdW-DF2": 1.97, "RPBE": 3.03, "ωB97M-V on a cluster": 2.08}, {"member": "β-Si₃N₄(0001) with 6.0 NH₂ and 6.0 NH per nm²; site 1; (*N)₂(*NH)SiCl; bond to *N (a back bond)", "note": "Its own record lists a doubt. In its adsorbed complex a proton is shared or has passed to a base.", "r²SCAN+rVV10": 3.21, "HSE06-D3(BJ)": 3.26, "rev-vdW-DF2": 3.04, "RPBE": 3.32, "ωB97M-V on a cluster": 3.24}], "agreement": {"margin": 0.03, "all methods but CCSD(T) on a cluster and RPBE and ωB97M-V on a cluster": {"on_each_member's_sign": {"agree": 5, "disagree": 0}, "on_each_pair's_order": {"agree": 10, "disagree": 0}}, "all methods": {"on_each_member's_sign": {"agree": 5, "disagree": 0}, "on_each_pair's_order": {"agree": 9, "disagree": 1}}, "HSE06-D3(BJ) against r²SCAN+rVV10": {"on_each_member's_sign": {"agree": 5, "disagree": 0}, "on_each_pair's_order": {"agree": 10, "disagree": 0}, "mean_difference": 0.044, "mean_absolute_difference_as_percent_of_the_mean_size": 2.2, "mean_absolute_difference_in_changes_between_members_as_percent_of_their_mean_size": 3.9}, "rev-vdW-DF2 against r²SCAN+rVV10": {"on_each_member's_sign": {"agree": 5, "disagree": 0}, "on_each_pair's_order": {"agree": 10, "disagree": 0}, "mean_difference": -0.082, "mean_absolute_difference_as_percent_of_the_mean_size": 4.0, "mean_absolute_difference_in_changes_between_members_as_percent_of_their_mean_size": 7.5}, "RPBE against r²SCAN+rVV10": {"on_each_member's_sign": {"agree": 5, "disagree": 0}, "on_each_pair's_order": {"agree": 9, "disagree": 1}, "mean_difference": 0.412, "mean_absolute_difference_as_percent_of_the_mean_size": 20.3, "mean_absolute_difference_in_changes_between_members_as_percent_of_their_mean_size": 45.3}, "ωB97M-V on a cluster against r²SCAN+rVV10": {"on_each_member's_sign": {"agree": 5, "disagree": 0}, "on_each_pair's_order": {"agree": 10, "disagree": 0}, "mean_difference": 0.046, "mean_absolute_difference_as_percent_of_the_mean_size": 2.3, "mean_absolute_difference_in_changes_between_members_as_percent_of_their_mean_size": 1.4}, "CCSD(T) on a cluster against r²SCAN+rVV10": {"on_each_member's_sign": {"agree": 4, "disagree": 0}, "on_each_pair's_order": {"agree": 6, "disagree": 0}, "mean_difference": 0.145, "mean_absolute_difference_as_percent_of_the_mean_size": 8.4, "mean_absolute_difference_in_changes_between_members_as_percent_of_their_mean_size": 8.0}}}, {"quantity": "the largest rise on the whole way from the reactants to the products, any desorption included, in eV", "methods_and_checks": ["Plane-wave PAW DFT on slabs in VASP 6.6.1, with no zero-point terms. A learned potential proposed the structures, r²SCAN+rVV10 converged them, and any other method is a single point on those. Where 17 saddles from the same search were set against experiments, mostly for small molecules on silicon and metals, r²SCAN+rVV10's energy from the gas was off by 0.38 eV on average (70% of their mean size), and too low in 16. Against seven measured activation energies of eliminations from silanes, halodisilanes and germanes in the gas, r²SCAN+rVV10 with zero-point terms was off by 0.18 eV on average (8%), and missed our mark on the changes between like reactions (0.28 eV off, or about 100% of their mean size). On those molecules ωB97M-V (7%) and CCSD(T) (5%) met our marks. The highest step of one atom's removal didn't predict the measured activation energies of eight whole etches of Si and SiO₂, and missed our mark. Three of those, all by halogens or their atoms, had a stage for which no path to a stable product was found, and the other five were off by 0.8 eV on average (about 80%). These checks, and any counts of repeated searches, are from calculations in our DFT code, another code. The quickest 26 of 28 steps that were searched afresh in both codes had the same sort of outcome, though in one a search found only a part of the path. Their r²SCAN+rVV10 barriers and other energies differed by a mean 0.018 eV (under 2%), and by at most 0.05 eV but for two reaction energies (0.13 and 0.28 eV), whose searches probably found different products. The other 2 weren't compared. RPBE has no dispersion term, so can put a state that dispersion binds, as it does a large adsorbed molecule, far too high. The methods' agreement is therefore also counted without it. A value “on a cluster” is a hybrid's on the slab, corrected to the named method on a cluster that is cut from it, and so isn't independent of that hybrid's."], "members": [{"member": "amorphous SiO₂ with 4.1 OH per nm²; site 1; (*O)₃SiCl; bond to *O (a back bond)", "note": "Its own record lists a doubt.", "r²SCAN+rVV10": 1.14, "CCSD(T) on a cluster": 1.3, "HSE06-D3(BJ)": 1.17, "rev-vdW-DF2": 1.03, "RPBE": 1.35, "ωB97M-V on a cluster": 1.19}, {"member": "α-cristobalite SiO₂(101) with 4.9 Cl per nm²; site 1; (*O)₃SiCl; bond to *O (a back bond)", "note": "It includes the relay's own desorption. In r²SCAN+rVV10 its surface after the step lies 1.04 eV above the lowest product found, so a better way to the gas may need up to that much less.", "r²SCAN+rVV10": 1.9, "CCSD(T) on a cluster": 1.94, "HSE06-D3(BJ)": 1.86, "rev-vdW-DF2": 1.86, "RPBE": 2.12, "ωB97M-V on a cluster": 1.89}, {"member": "α-cristobalite SiO₂(101) with 4.9 single silanols per nm²; site 1; (*O)₃SiCl; bond to *O (a back bond)", "note": "Its own record lists a doubt. In its adsorbed complex a proton is shared or has passed to a base. It includes the relay's own desorption. In r²SCAN+rVV10 its surface after the step lies 0.84 eV above the lowest product found, so a better way to the gas may need up to that much less.", "r²SCAN+rVV10": 2.32, "CCSD(T) on a cluster": 2.31, "HSE06-D3(BJ)": 2.25, "rev-vdW-DF2": 2.24, "RPBE": 2.4, "ωB97M-V on a cluster": 2.28}, {"member": "β-Si₃N₄(0001) with 6.0 Cl and 6.0 NH per nm²; site 1; (*N)₂(*NH)SiCl; bond to *N (a back bond)", "note": "Its value was withheld."}, {"member": "β-Si₃N₄(0001) with 6.0 Cl and 6.0 NH per nm²; site 1; (*N)₂(*NH)SiCl; bond to *NH (a back bond)", "note": "Its own record lists a doubt. The bond may stay as a dative one, so this is an addition across it. It includes the relay's own desorption.", "r²SCAN+rVV10": 2.37, "CCSD(T) on a cluster": 2.37, "HSE06-D3(BJ)": 2.31, "rev-vdW-DF2": 2.21, "RPBE": 3.05, "ωB97M-V on a cluster": 2.33}, {"member": "β-Si₃N₄(0001) with 6.0 NH₂ and 6.0 NH per nm²; site 1; (*N)₂(*NH)SiCl; bond to *N (a back bond)", "note": "Its own record lists a doubt. In its adsorbed complex a proton is shared or has passed to a base. It includes the relay's own desorption. In r²SCAN+rVV10 its surface after the step lies 1.27 eV above the lowest product found, so a better way to the gas may need up to that much less.", "r²SCAN+rVV10": 3.72, "HSE06-D3(BJ)": 3.72, "rev-vdW-DF2": 3.5, "RPBE": 3.55, "ωB97M-V on a cluster": 3.68}], "agreement": {"margin": 0.03, "all methods but CCSD(T) on a cluster and RPBE and ωB97M-V on a cluster": {"on_each_member's_sign": {"agree": 5, "disagree": 0}, "on_each_pair's_order": {"agree": 9, "disagree": 0, "too_close_to_tell": 1}}, "all methods": {"on_each_member's_sign": {"agree": 5, "disagree": 0}, "on_each_pair's_order": {"agree": 9, "disagree": 0, "too_close_to_tell": 1}}, "HSE06-D3(BJ) against r²SCAN+rVV10": {"on_each_member's_sign": {"agree": 5, "disagree": 0}, "on_each_pair's_order": {"agree": 10, "disagree": 0}, "mean_difference": -0.028, "mean_absolute_difference_as_percent_of_the_mean_size": 1.7, "mean_absolute_difference_in_changes_between_members_as_percent_of_their_mean_size": 4.6}, "rev-vdW-DF2 against r²SCAN+rVV10": {"on_each_member's_sign": {"agree": 5, "disagree": 0}, "on_each_pair's_order": {"agree": 9, "disagree": 0, "too_close_to_tell": 1}, "mean_difference": -0.122, "mean_absolute_difference_as_percent_of_the_mean_size": 5.3, "mean_absolute_difference_in_changes_between_members_as_percent_of_their_mean_size": 7.8}, "RPBE against r²SCAN+rVV10": {"on_each_member's_sign": {"agree": 5, "disagree": 0}, "on_each_pair's_order": {"agree": 10, "disagree": 0}, "mean_difference": 0.204, "mean_absolute_difference_as_percent_of_the_mean_size": 11.9, "mean_absolute_difference_in_changes_between_members_as_percent_of_their_mean_size": 32.7}, "ωB97M-V on a cluster against r²SCAN+rVV10": {"on_each_member's_sign": {"agree": 5, "disagree": 0}, "on_each_pair's_order": {"agree": 10, "disagree": 0}, "mean_difference": -0.016, "mean_absolute_difference_as_percent_of_the_mean_size": 1.6, "mean_absolute_difference_in_changes_between_members_as_percent_of_their_mean_size": 3.7}, "CCSD(T) on a cluster against r²SCAN+rVV10": {"on_each_member's_sign": {"agree": 4, "disagree": 0}, "on_each_pair's_order": {"agree": 6, "disagree": 0}, "mean_difference": 0.0475, "mean_absolute_difference_as_percent_of_the_mean_size": 2.7, "mean_absolute_difference_in_changes_between_members_as_percent_of_their_mean_size": 13.4}}}, {"quantity": "the saddle's energy from the gas, in eV", "methods_and_checks": ["Plane-wave PAW DFT on slabs in VASP 6.6.1, with no zero-point terms. A learned potential proposed the structures, r²SCAN+rVV10 converged them, and any other method is a single point on those. Where 17 saddles from the same search were set against experiments, mostly for small molecules on silicon and metals, r²SCAN+rVV10's energy from the gas was off by 0.38 eV on average (70% of their mean size), and too low in 16. Against seven measured activation energies of eliminations from silanes, halodisilanes and germanes in the gas, r²SCAN+rVV10 with zero-point terms was off by 0.18 eV on average (8%), and missed our mark on the changes between like reactions (0.28 eV off, or about 100% of their mean size). On those molecules ωB97M-V (7%) and CCSD(T) (5%) met our marks. The highest step of one atom's removal didn't predict the measured activation energies of eight whole etches of Si and SiO₂, and missed our mark. Three of those, all by halogens or their atoms, had a stage for which no path to a stable product was found, and the other five were off by 0.8 eV on average (about 80%). These checks, and any counts of repeated searches, are from calculations in our DFT code, another code. The quickest 26 of 28 steps that were searched afresh in both codes had the same sort of outcome, though in one a search found only a part of the path. Their r²SCAN+rVV10 barriers and other energies differed by a mean 0.018 eV (under 2%), and by at most 0.05 eV but for two reaction energies (0.13 and 0.28 eV), whose searches probably found different products. The other 2 weren't compared. RPBE has no dispersion term, so can put a state that dispersion binds, as it does a large adsorbed molecule, far too high. The methods' agreement is therefore also counted without it. A value “on a cluster” is a hybrid's on the slab, corrected to the named method on a cluster that is cut from it, and so isn't independent of that hybrid's."], "members": [{"member": "amorphous SiO₂ with 4.1 OH per nm²; site 1; (*O)₃SiCl; bond to *O (a back bond)", "note": "Its own record lists a doubt.", "r²SCAN+rVV10": 0.0, "CCSD(T) on a cluster": 0.42, "HSE06-D3(BJ)": 0.13, "rev-vdW-DF2": -0.01, "RPBE": 1.07, "ωB97M-V on a cluster": 0.25}, {"member": "α-cristobalite SiO₂(101) with 4.9 Cl per nm²; site 1; (*O)₃SiCl; bond to *O (a back bond)", "r²SCAN+rVV10": 0.87, "CCSD(T) on a cluster": 1.16, "HSE06-D3(BJ)": 0.95, "rev-vdW-DF2": 0.93, "RPBE": 2.12, "ωB97M-V on a cluster": 0.99}, {"member": "α-cristobalite SiO₂(101) with 4.9 single silanols per nm²; site 1; (*O)₃SiCl; bond to *O (a back bond)", "note": "Its own record lists a doubt. In its adsorbed complex a proton is shared or has passed to a base.", "r²SCAN+rVV10": 0.82, "CCSD(T) on a cluster": 1.2, "HSE06-D3(BJ)": 0.91, "rev-vdW-DF2": 0.88, "RPBE": 1.96, "ωB97M-V on a cluster": 1.01}, {"member": "β-Si₃N₄(0001) with 6.0 Cl and 6.0 NH per nm²; site 1; (*N)₂(*NH)SiCl; bond to *N (a back bond)", "note": "The path rises with no saddle."}, {"member": "β-Si₃N₄(0001) with 6.0 Cl and 6.0 NH per nm²; site 1; (*N)₂(*NH)SiCl; bond to *NH (a back bond)", "note": "Its own record lists a doubt. The bond may stay as a dative one, so this is an addition across it.", "r²SCAN+rVV10": 1.41, "CCSD(T) on a cluster": 1.71, "HSE06-D3(BJ)": 1.53, "rev-vdW-DF2": 1.41, "RPBE": 2.93, "ωB97M-V on a cluster": 1.55}, {"member": "β-Si₃N₄(0001) with 6.0 NH₂ and 6.0 NH per nm²; site 1; (*N)₂(*NH)SiCl; bond to *N (a back bond)", "note": "Its own record lists a doubt. In its adsorbed complex a proton is shared or has passed to a base.", "r²SCAN+rVV10": 1.39, "HSE06-D3(BJ)": 1.46, "rev-vdW-DF2": 1.35, "RPBE": 2.34, "ωB97M-V on a cluster": 1.56}], "agreement": {"margin": 0.03, "all methods but CCSD(T) on a cluster and RPBE and ωB97M-V on a cluster": {"on_each_member's_sign": {"agree": 4, "disagree": 0, "too_close_to_tell": 1}, "on_each_pair's_order": {"agree": 9, "disagree": 0, "too_close_to_tell": 1}}, "all methods": {"on_each_member's_sign": {"agree": 4, "disagree": 0, "too_close_to_tell": 1}, "on_each_pair's_order": {"agree": 8, "disagree": 1, "too_close_to_tell": 1}}, "HSE06-D3(BJ) against r²SCAN+rVV10": {"on_each_member's_sign": {"agree": 4, "disagree": 0, "too_close_to_tell": 1}, "on_each_pair's_order": {"agree": 9, "disagree": 0, "too_close_to_tell": 1}, "mean_difference": 0.098, "mean_absolute_difference_as_percent_of_the_mean_size": 10.9, "mean_absolute_difference_in_changes_between_members_as_percent_of_their_mean_size": 4.7}, "rev-vdW-DF2 against r²SCAN+rVV10": {"on_each_member's_sign": {"agree": 4, "disagree": 0, "too_close_to_tell": 1}, "on_each_pair's_order": {"agree": 9, "disagree": 0, "too_close_to_tell": 1}, "mean_difference": 0.014, "mean_absolute_difference_as_percent_of_the_mean_size": 3.8, "mean_absolute_difference_in_changes_between_members_as_percent_of_their_mean_size": 8.0}, "RPBE against r²SCAN+rVV10": {"on_each_member's_sign": {"agree": 4, "disagree": 0, "too_close_to_tell": 1}, "on_each_pair's_order": {"agree": 9, "disagree": 0, "too_close_to_tell": 1}, "mean_difference": 1.19, "mean_absolute_difference_as_percent_of_the_mean_size": 132.1, "mean_absolute_difference_in_changes_between_members_as_percent_of_their_mean_size": 38.9}, "ωB97M-V on a cluster against r²SCAN+rVV10": {"on_each_member's_sign": {"agree": 4, "disagree": 0, "too_close_to_tell": 1}, "on_each_pair's_order": {"agree": 8, "disagree": 0, "too_close_to_tell": 2}, "mean_difference": 0.174, "mean_absolute_difference_as_percent_of_the_mean_size": 19.4, "mean_absolute_difference_in_changes_between_members_as_percent_of_their_mean_size": 9.1}, "CCSD(T) on a cluster against r²SCAN+rVV10": {"on_each_member's_sign": {"agree": 3, "disagree": 0, "too_close_to_tell": 1}, "on_each_pair's_order": {"agree": 5, "disagree": 1}, "mean_difference": 0.347, "mean_absolute_difference_as_percent_of_the_mean_size": 44.8, "mean_absolute_difference_in_changes_between_members_as_percent_of_their_mean_size": 11.0}}}, {"quantity": "the adsorption energy, in eV", "methods_and_checks": ["Plane-wave PAW DFT on slabs in VASP 6.6.1, with no zero-point terms. A learned potential proposed the structures, r²SCAN+rVV10 converged them, and any other method is a single point on those. Where 17 saddles from the same search were set against experiments, mostly for small molecules on silicon and metals, r²SCAN+rVV10's energy from the gas was off by 0.38 eV on average (70% of their mean size), and too low in 16. Against seven measured activation energies of eliminations from silanes, halodisilanes and germanes in the gas, r²SCAN+rVV10 with zero-point terms was off by 0.18 eV on average (8%), and missed our mark on the changes between like reactions (0.28 eV off, or about 100% of their mean size). On those molecules ωB97M-V (7%) and CCSD(T) (5%) met our marks. The highest step of one atom's removal didn't predict the measured activation energies of eight whole etches of Si and SiO₂, and missed our mark. Three of those, all by halogens or their atoms, had a stage for which no path to a stable product was found, and the other five were off by 0.8 eV on average (about 80%). These checks, and any counts of repeated searches, are from calculations in our DFT code, another code. The quickest 26 of 28 steps that were searched afresh in both codes had the same sort of outcome, though in one a search found only a part of the path. Their r²SCAN+rVV10 barriers and other energies differed by a mean 0.018 eV (under 2%), and by at most 0.05 eV but for two reaction energies (0.13 and 0.28 eV), whose searches probably found different products. The other 2 weren't compared. RPBE has no dispersion term, so can put a state that dispersion binds, as it does a large adsorbed molecule, far too high. The methods' agreement is therefore also counted without it. A value “on a cluster” is a hybrid's on the slab, corrected to the named method on a cluster that is cut from it, and so isn't independent of that hybrid's."], "members": [{"member": "amorphous SiO₂ with 4.1 OH per nm²; site 1; (*O)₃SiCl; bond to *O (a back bond)", "note": "Its own record lists a doubt.", "r²SCAN+rVV10": -1.14, "CCSD(T) on a cluster": -0.88, "HSE06-D3(BJ)": -1.04, "rev-vdW-DF2": -1.05, "RPBE": -0.28, "ωB97M-V on a cluster": -0.94}, {"member": "α-cristobalite SiO₂(101) with 4.9 Cl per nm²; site 1; (*O)₃SiCl; bond to *O (a back bond)", "r²SCAN+rVV10": -0.66, "CCSD(T) on a cluster": -0.54, "HSE06-D3(BJ)": -0.61, "rev-vdW-DF2": -0.59, "RPBE": 0.01, "ωB97M-V on a cluster": -0.58}, {"member": "α-cristobalite SiO₂(101) with 4.9 single silanols per nm²; site 1; (*O)₃SiCl; bond to *O (a back bond)", "note": "Its own record lists a doubt. In its adsorbed complex a proton is shared or has passed to a base.", "r²SCAN+rVV10": -1.4, "CCSD(T) on a cluster": -1.1, "HSE06-D3(BJ)": -1.34, "rev-vdW-DF2": -1.29, "RPBE": -0.44, "ωB97M-V on a cluster": -1.27}, {"member": "β-Si₃N₄(0001) with 6.0 Cl and 6.0 NH per nm²; site 1; (*N)₂(*NH)SiCl; bond to *N (a back bond)", "note": "Its own record lists a doubt. Its path starts with one bond already parted, for which no saddle was located.", "r²SCAN+rVV10": -0.61, "CCSD(T) on a cluster": -0.47, "HSE06-D3(BJ)": -0.59, "rev-vdW-DF2": -0.57, "RPBE": -0.12, "ωB97M-V on a cluster": -0.51}, {"member": "β-Si₃N₄(0001) with 6.0 Cl and 6.0 NH per nm²; site 1; (*N)₂(*NH)SiCl; bond to *NH (a back bond)", "note": "Its own record lists a doubt. The bond may stay as a dative one, so this is an addition across it.", "r²SCAN+rVV10": -0.61, "CCSD(T) on a cluster": -0.5, "HSE06-D3(BJ)": -0.59, "rev-vdW-DF2": -0.56, "RPBE": -0.1, "ωB97M-V on a cluster": -0.53}, {"member": "β-Si₃N₄(0001) with 6.0 NH₂ and 6.0 NH per nm²; site 1; (*N)₂(*NH)SiCl; bond to *N (a back bond)", "note": "Its own record lists a doubt. In its adsorbed complex a proton is shared or has passed to a base.", "r²SCAN+rVV10": -1.81, "HSE06-D3(BJ)": -1.8, "rev-vdW-DF2": -1.69, "RPBE": -0.98, "ωB97M-V on a cluster": -1.68}], "agreement": {"margin": 0.03, "all methods but CCSD(T) on a cluster and RPBE and ωB97M-V on a cluster": {"on_each_member's_sign": {"agree": 6, "disagree": 0}, "on_each_pair's_order": {"agree": 12, "disagree": 0, "too_close_to_tell": 3}}, "all methods": {"on_each_member's_sign": {"agree": 5, "disagree": 0, "too_close_to_tell": 1}, "on_each_pair's_order": {"agree": 12, "disagree": 2, "too_close_to_tell": 1}}, "HSE06-D3(BJ) against r²SCAN+rVV10": {"on_each_member's_sign": {"agree": 6, "disagree": 0}, "on_each_pair's_order": {"agree": 12, "disagree": 0, "too_close_to_tell": 3}, "mean_difference": 0.0433, "mean_absolute_difference_as_percent_of_the_mean_size": 4.2, "mean_absolute_difference_in_changes_between_members_as_percent_of_their_mean_size": 6.8}, "rev-vdW-DF2 against r²SCAN+rVV10": {"on_each_member's_sign": {"agree": 6, "disagree": 0}, "on_each_pair's_order": {"agree": 12, "disagree": 0, "too_close_to_tell": 3}, "mean_difference": 0.08, "mean_absolute_difference_as_percent_of_the_mean_size": 7.7, "mean_absolute_difference_in_changes_between_members_as_percent_of_their_mean_size": 6.8}, "RPBE against r²SCAN+rVV10": {"on_each_member's_sign": {"agree": 5, "disagree": 0, "too_close_to_tell": 1}, "on_each_pair's_order": {"agree": 12, "disagree": 2, "too_close_to_tell": 1}, "mean_difference": 0.72, "mean_absolute_difference_as_percent_of_the_mean_size": 69.3, "mean_absolute_difference_in_changes_between_members_as_percent_of_their_mean_size": 40.2}, "ωB97M-V on a cluster against r²SCAN+rVV10": {"on_each_member's_sign": {"agree": 6, "disagree": 0}, "on_each_pair's_order": {"agree": 14, "disagree": 0, "too_close_to_tell": 1}, "mean_difference": 0.12, "mean_absolute_difference_as_percent_of_the_mean_size": 11.6, "mean_absolute_difference_in_changes_between_members_as_percent_of_their_mean_size": 8.8}, "CCSD(T) on a cluster against r²SCAN+rVV10": {"on_each_member's_sign": {"agree": 5, "disagree": 0}, "on_each_pair's_order": {"agree": 9, "disagree": 0, "too_close_to_tell": 1}, "mean_difference": 0.186, "mean_absolute_difference_as_percent_of_the_mean_size": 21.0, "mean_absolute_difference_in_changes_between_members_as_percent_of_their_mean_size": 24.6}}}, {"quantity": "the reaction energy, in eV", "methods_and_checks": ["Plane-wave PAW DFT on slabs in VASP 6.6.1, with no zero-point terms. A learned potential proposed the structures, r²SCAN+rVV10 converged them, and any other method is a single point on those. Where 17 saddles from the same search were set against experiments, mostly for small molecules on silicon and metals, r²SCAN+rVV10's energy from the gas was off by 0.38 eV on average (70% of their mean size), and too low in 16. Against seven measured activation energies of eliminations from silanes, halodisilanes and germanes in the gas, r²SCAN+rVV10 with zero-point terms was off by 0.18 eV on average (8%), and missed our mark on the changes between like reactions (0.28 eV off, or about 100% of their mean size). On those molecules ωB97M-V (7%) and CCSD(T) (5%) met our marks. The highest step of one atom's removal didn't predict the measured activation energies of eight whole etches of Si and SiO₂, and missed our mark. Three of those, all by halogens or their atoms, had a stage for which no path to a stable product was found, and the other five were off by 0.8 eV on average (about 80%). These checks, and any counts of repeated searches, are from calculations in our DFT code, another code. The quickest 26 of 28 steps that were searched afresh in both codes had the same sort of outcome, though in one a search found only a part of the path. Their r²SCAN+rVV10 barriers and other energies differed by a mean 0.018 eV (under 2%), and by at most 0.05 eV but for two reaction energies (0.13 and 0.28 eV), whose searches probably found different products. The other 2 weren't compared. RPBE has no dispersion term, so can put a state that dispersion binds, as it does a large adsorbed molecule, far too high. The methods' agreement is therefore also counted without it. A value “on a cluster” is a hybrid's on the slab, corrected to the named method on a cluster that is cut from it, and so isn't independent of that hybrid's."], "members": [{"member": "amorphous SiO₂ with 4.1 OH per nm²; site 1; (*O)₃SiCl; bond to *O (a back bond)", "note": "Its own record lists a doubt. It's to the lowest product found. The path's own is -0.89 eV in r²SCAN+rVV10.", "r²SCAN+rVV10": -0.95, "HSE06-D3(BJ)": -0.98, "rev-vdW-DF2": -0.93, "RPBE": -0.96}, {"member": "α-cristobalite SiO₂(101) with 4.9 Cl per nm²; site 1; (*O)₃SiCl; bond to *O (a back bond)", "note": "It's to the lowest product found, which is at another bond or site than the path. The path's own is +1.24 eV in r²SCAN+rVV10.", "r²SCAN+rVV10": 0.2, "HSE06-D3(BJ)": 0.25, "rev-vdW-DF2": 0.2, "RPBE": 0.73}, {"member": "α-cristobalite SiO₂(101) with 4.9 single silanols per nm²; site 1; (*O)₃SiCl; bond to *O (a back bond)", "note": "Its own record lists a doubt. In its adsorbed complex a proton is shared or has passed to a base. It's to the lowest product found, which is at another bond or site than the path. The path's own is +0.91 eV in r²SCAN+rVV10.", "r²SCAN+rVV10": 0.08, "HSE06-D3(BJ)": 0.11, "rev-vdW-DF2": 0.11, "RPBE": 0.56}, {"member": "β-Si₃N₄(0001) with 6.0 Cl and 6.0 NH per nm²; site 1; (*N)₂(*NH)SiCl; bond to *N (a back bond)", "note": "Its own record lists a doubt. It's to the lowest product found, which is at another bond or site than the path.", "r²SCAN+rVV10": 0.95, "HSE06-D3(BJ)": 1.02, "rev-vdW-DF2": 0.93, "RPBE": 1.39}, {"member": "β-Si₃N₄(0001) with 6.0 Cl and 6.0 NH per nm²; site 1; (*N)₂(*NH)SiCl; bond to *NH (a back bond)", "note": "Its own record lists a doubt. The bond may stay as a dative one, so this is an addition across it.", "r²SCAN+rVV10": 1.76, "CCSD(T) on a cluster": 1.87, "HSE06-D3(BJ)": 1.72, "rev-vdW-DF2": 1.65, "RPBE": 2.46, "ωB97M-V on a cluster": 1.8}, {"member": "β-Si₃N₄(0001) with 6.0 NH₂ and 6.0 NH per nm²; site 1; (*N)₂(*NH)SiCl; bond to *N (a back bond)", "note": "Its own record lists a doubt. In its adsorbed complex a proton is shared or has passed to a base. It's to the lowest product found, which is at another bond or site than the path. The path's own is +1.91 eV in r²SCAN+rVV10. ", "r²SCAN+rVV10": 0.64, "HSE06-D3(BJ)": 0.71, "rev-vdW-DF2": 0.67, "RPBE": 1.07}], "agreement": {"margin": 0.03, "all methods but RPBE and CCSD(T) on a cluster and ωB97M-V on a cluster": {"on_each_member's_sign": {"agree": 6, "disagree": 0}, "on_each_pair's_order": {"agree": 15, "disagree": 0}}, "all methods": {"on_each_member's_sign": {"agree": 6, "disagree": 0}, "on_each_pair's_order": {"agree": 15, "disagree": 0}}, "HSE06-D3(BJ) against r²SCAN+rVV10": {"on_each_member's_sign": {"agree": 6, "disagree": 0}, "on_each_pair's_order": {"agree": 15, "disagree": 0}, "mean_difference": 0.025, "mean_absolute_difference_as_percent_of_the_mean_size": 6.3, "mean_absolute_difference_in_changes_between_members_as_percent_of_their_mean_size": 5.2}, "rev-vdW-DF2 against r²SCAN+rVV10": {"on_each_member's_sign": {"agree": 6, "disagree": 0}, "on_each_pair's_order": {"agree": 15, "disagree": 0}, "mean_difference": -0.00833, "mean_absolute_difference_as_percent_of_the_mean_size": 4.6, "mean_absolute_difference_in_changes_between_members_as_percent_of_their_mean_size": 5.2}, "RPBE against r²SCAN+rVV10": {"on_each_member's_sign": {"agree": 6, "disagree": 0}, "on_each_pair's_order": {"agree": 15, "disagree": 0}, "mean_difference": 0.428, "mean_absolute_difference_as_percent_of_the_mean_size": 56.6, "mean_absolute_difference_in_changes_between_members_as_percent_of_their_mean_size": 23.4}}}]}